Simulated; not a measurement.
{"formula": "NiPt3Zn2", "space_group": "P4/mmm", "property": "plasma frequency and Fermi velocity", "method": {"name": "r²SCAN", "program": "The DFT code and BoltzTraP2 26.3.1", "known_error": "In our tests on 28 metals, its plasma frequencies missed the measured ones by 13% in the median and were mostly too high, most of all in the magnets Fe and FeSn, at 1.7 and 2.6 times the measured."}, "notes": ["BoltzTraP2 interpolated the bands from 14640 irreducible k-points. The sums over the Fermi surface are at 300 K, without spin–orbit coupling. The plasma frequency is Drude's, unscreened. All electrons are taken to have one mean free path λ, which isn't calculated. Correlations that make electrons heavier are left out.", "These are the figures of the magnetic order that is given, and can change much with that order.", "The remaining notes are on the crystal's structure and ground state.", "r²SCAN can give a metal moments that are too large, or that the real one lacks, and can choose the wrong order."], "caution": "The crystal's structure or ground state is in some doubt; see the notes after the results.", "values": {"plasma_frequency_eV": 4.02, "rms_fermi_velocity_1e5_m_per_s": 4.55, "resistivity_times_mean_free_path_1e-16_ohm_m2": 15.7, "lowest_plasma_frequency_eV": 2.73, "highest_plasma_frequency_eV": 4.52, "resistivity_times_mean_free_path_along_best_axis_1e-16_ohm_m2": 12.0, "resistivity_times_mean_free_path_along_worst_axis_1e-16_ohm_m2": 41.6}, "structure": {"cell": {"a": 3.093, "c": 8.658}, "sites": [["Ni", "1a", 0, 0, 0], ["Pt", "1d", 0.5, 0.5, 0.5], ["Pt", "2h", 0.5, 0.5, 0.1605], ["Zn", "2g", 0, 0, 0.3272]], "relaxed_in": "r²SCAN", "starting_structure": "a calculated one from the Alexandria database"}, "ground_state": {"method": "r²SCAN", "program": "dft", "energy_above_hull_meV_per_atom": 49, "magnetic_order": "antiferromagnetic", "kind_of_order_is_decided_in_this_method": false}, "notes_on_the_results": {"notes": ["The plasma frequency is 4.52 eV in the ab plane and 2.73 along c, with a root mean square of 4.02. On their own k-mesh, these sums have 0.41 states per eV and atom at the Fermi level.", "The resistivity times λ is 12.0 × 10⁻¹⁶ Ω m² in the ab plane and 41.6 along c, with a harmonic mean of 15.7.", "The remaining notes are on the crystal's structure and ground state.", "The magnetic order is undecided, since the lowest states are too close to rank with confidence."]}, "run_times": {"this_property": ["r²SCAN single point with band energies, 61 runs (12 atoms, 484 k-points, spin-polarised): from 19 s (bands at 63 k-points) to 69 s (bands at 320 k-points) on 16 vCPUs, summing to 39 min.", "BoltzTraP2, band interpolation and Boltzmann transport, 5 runs (12 atoms, 24 bands): from 8 s (63 irreducible k-points) to 65 s (2,112 irreducible k-points) on 4 vCPUs (AMD EPYC), summing to 2.1 min.", "BoltzTraP2, band interpolation and Boltzmann transport, 2 runs (12 atoms): 3.4 min (24 bands, 5,580 irreducible k-points) and 23 min (26 bands, 14,640 irreducible k-points) on 32 vCPUs (AMD EPYC).", "Together these used 25 vCPU-hours."]}}